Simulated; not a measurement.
{"formula": "CoSb3", "space_group": "Im-3", "property": "the optical frequencies, with the atoms that move in each", "method": {"name": "lattice dynamics at Γ, starting from the crystal as relaxed in r²SCAN0", "program": "our DFT code", "run_in": "r²SCAN0", "as_run": ["Our DFT code calculated the vibrations at Γ by perturbation theory in r²SCAN0, for the relaxed crystal. The force constants come from a coarser k-mesh than usual, and are corrected by the change that r²SCAN shows between the two."], "in_general": "The harmonic frequencies at the zone centre of the primitive cell are calculated in the ground state's own method and magnetic order, for a metal or an insulator. They leave out the longitudinal shift, anharmonicity and the rest of the zone, so they can't show that a crystal is stable. Against 15 or more crystals' measurements, r²SCAN's and HSE06's highest frequency was typically 2 or 3% off, more if soft. Our DFT code gives the force constants, or VASP the forces on displaced atoms, from which our own scripts take them. The scripts impose the crystal's symmetry and the acoustic sum rule, and find the modes."}, "notes": ["Our DFT code calculated the vibrations at Γ by perturbation theory in r²SCAN0, for the relaxed crystal. The force constants come from a coarser k-mesh than usual, and are corrected by the change that r²SCAN shows between the two."], "structure": {"cell": {"a": 8.99}, "sites": [["Co", "8c", 0.25, 0.25, 0.25], ["Sb", "24g", 0, 0.1571, 0.3358]], "relaxed_in": "r²SCAN0", "starting_structure": "a measured one from the Crystallography Open Database"}, "values": {"lowest_optical_vibration_at_Γ_in_cm⁻¹": 89, "highest_vibration_at_Γ_without_the_longitudinal_shift_in_cm⁻¹": 287}, "notes_on_the_results": {"notes": ["Optical vibrations at Γ in cm⁻¹, each with the element that has the largest share of its kinetic energy: 89 (×3, 99% Sb), 94 (×3, 100% Sb), 120 (×3, 100% Sb), 123 (80% Sb), 128 (×3, 91% Sb), 141 (×2, 79% Sb), 150 (×2, 100% Sb), 157 (×3, 96% Sb), 160 (×3, 100% Sb), 167 (100% Sb), 179 (×3, 100% Sb), 189 (×3, 88% Sb), 194 (100% Sb), 203 (×2, 100% Sb), 260 (×3, 87% Co), 268 (×3, 88% Co), 269 (80% Co), 280 (×2, 79% Co), 287 (×3, 84% Co). In a polar crystal these are the transverse frequencies.", "Each element's frequency in cm⁻¹, if one of its atoms moved in every primitive cell, all in step, with the other atoms held, as a root mean square over sites and directions: Co 256 and Sb 154. The root mean square of all the frequencies at Γ, with the three acoustic ones as zero, is 185 cm⁻¹."]}, "run_times": {"this_calculation": ["Our DFT code, r²SCAN0 DFPT Γ-point phonons with their ground state (16 atoms, 3×3×3 k-mesh): 12 min on 32 vCPUs (AMD EPYC).", "Our DFT code, r²SCAN DFPT Γ-point phonons with their ground state, 2 runs (16 atoms): 1.9 min (3×3×3 k-mesh) and 8.1 min (5×5×5 k-mesh) on 16 vCPUs (AMD EPYC).", "Together these used 9.1 vCPU-hours."]}}